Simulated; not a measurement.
{"material": "bilayer Sc₇Cl₁₀", "family": "bilayers of layered halides, oxides and other crystals", "design": {"layer": "Sc7Cl10"}, "method": "The DFT code. r²SCAN+rVV10 with PAW at 500 eV (700 eV for the lattice) and 0.1 eV of Gaussian smearing, on two layers in about 14 Å or more of vacuum. The lattice and atoms are relaxed, and again with the layers pressed up to 1.2 Å closer, and the lower minimum is kept. Then one layer is moved in steps of 0.1 to 0.25 Å, and the planes of atoms are nudged. Band gaps are found on a k-mesh, where any spin–orbit shift is r²SCAN's, and any shift to HSE06 is interpolated from a mesh that may be coarser.", "check_against_measurements": {"summary": "The gap was compared with those of 43 bulk crystals (Crystallography Open Database), 36 of them with halogens outermost. On the 40 that gave a value it was 0.02 Å too wide on average, and 0.11 Å off in a change between two of them, against 1.0 Å for predicting none. Only three had gaps under 2 Å, which came out about 0.16 Å too narrow, and without them the error is 0.09 Å against 0.46. All but one had at most 8 atoms in a layer's cell, as only half of the list does. The comparison leaves out hydroxides, which are unchecked, and five layers with pnictogens outermost that had been compared earlier, one of which was 1.1 Å wider than its bulk crystal. The stiffnesses were compared with 13 crystals' each, nearly all from a bulk crystal's elastic constants or vibrations, which needn't be a bilayer's. A change in the shear stiffness was off by a factor of 2.3, against 2.7 for predicting none, and one in the normal stiffness by a factor of 2.6, which is no better than predicting none. Without that same pnictogen the factors are 1.5 and 1.9. The work of separation is unchecked.", "properties": {"gap between the layers": {"bar": "met", "least_change_taken_as_resolved": "0.35 Å"}}, "failed": {"normal stiffness": "an error in a change of 0.96 in the logarithm, against a bar of 0.25 and 0.88 for predicting no change"}}, "no_result": "The electrons did not reach self-consistency.", "run_times": ["r²SCAN+rVV10 single points, 48 runs (17 to 34 atoms): 35 to 4,149 s each on 16 vCPUs (AMD EPYC).", "r²SCAN+rVV10 relaxation of the lattice in the DFT code, 2 runs (34 atoms): 1,958 to 4,030 s each on 16 vCPUs (AMD EPYC, Intel Xeon).", "r²SCAN+rVV10 relaxation, 2 runs (17 to 34 atoms): 151 to 1,576 s each on 16 vCPUs (AMD EPYC).", "a step, with no result, 6 runs: 1,137 to 8,041 s each on 16 vCPUs (AMD EPYC).", "r²SCAN+rVV10 relaxation of the lattice in the DFT code, 5 runs (34 atoms): 3,648 to 5,774 s each on 16 vCPUs (AMD EPYC, Intel Xeon).", "r²SCAN+rVV10 relaxation, 3 runs (17 to 34 atoms): 612 to 1,489 s each on 16 vCPUs (AMD EPYC, Intel Xeon).", "r²SCAN+rVV10 single points, 47 runs (34 atoms): 137 to 731 s each on 16 vCPUs (AMD EPYC, Intel Xeon)."]}